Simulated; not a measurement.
{"formula": "Mg4NF5", "space_group": "C2/m", "property": "lattice thermal conductivity", "of": {"temperature_K": 300}, "method": {"name": "the phonons' Boltzmann equation with three-phonon, four-phonon and isotope scattering, and wave-like tunnelling between branches, on forces from r²SCAN", "program": "The DFT code, phono3py 4.13 and FourPhonon 1.3, with our own scripts for the force constants", "known_error": "In our test of r²SCAN near 300 K on 7 crystals with such strongly damped phonons, it was typically a factor of 1.4 from the measured value, and mostly too low."}, "notes": ["The crystal is taken as perfectly ordered, and any mixing of its elements on one kind of site, as in a solid solution, would usually lower the conductivity, and greatly if their masses differ widely.", "The conductivity is a mean over directions, for the perfect lattice as it is at 0 K, whether or not that survives to this temperature.", "The force constants were fitted to the forces in 142 randomly displaced supercells, with Born charges found by perturbation theory with r²SCAN.", "The strongest bonds set the cubic forces' share, which says little of a loosely held atom.", "The carriers' medians are weighted by the heat that each mode carries, and that of the free path needn't be the product of the other two. These medians follow whichever modes still carry the heat, so more scattering can raise them.", "The carriers' speed along a direction is only its part that way, and the figures that name no direction are of the mean.", "Branches are counted from the lowest at each wavevector.", "The phonons' mesh has 918 wavevectors, and a listed mode's share of the heat is that of all its equivalent wavevectors together. The modes nearest Γ also stand for the longer waves that the mesh misses, so their shares, and those of the lowest frequencies, depend on the mesh. The four-phonon rates are sampled at random, so the lifetime and share of a mode that is scattered mostly that way can be far off.", "Tunnelling between branches is in the conductivity, and is left out of the shares of the heat and of the medians.", "An element's sites are numbered in the order in which the structure lists them.", "Wavevectors q are in the reciprocal axes of the conventional cell.", "The remaining notes are on the crystal's structure and ground state.", "The gap of a halide in r²SCAN is typically 25 to 35% too narrow, by our tests."], "caution": "Some of these results are doubtful; see the notes after them.", "structure": {"cell": {"a": 12.768, "b": 3.092, "c": 5.915, "beta": 106.16}, "sites": [["Mg", "4i", 0.1694, 0, 0.1277], ["Mg", "4i", 0.4976, 0, 0.2349], ["N", "2a", 0, 0, 0], ["F", "2c", 0, 0, 0.5], ["F", "4i", 0.3259, 0, 0.1243], ["F", "4i", 0.3325, 0, 0.668]], "relaxed_in": "r²SCAN", "starting_structure": "a calculated one from the Alexandria database"}, "values": {"conductivity_W_per_m_K": 2.7, "conductivity_by_axis_W_per_m_K": {"a": 2.0, "b": 4.4, "c": 1.7}, "principal_conductivities_W_per_m_K": [1.5, 2.1, 4.4], "isotopically_pure_conductivity_W_per_m_K": 2.7, "conductivity_in_100_nm_grains_W_per_m_K": 2.4, "conductivity_by_axis_within_one_100_nm_grain_W_per_m_K": {"a": 1.9, "b": 4.0, "c": 1.5}, "frequency_below_which_heat_is_carried_in_100_nm_grains_cm-1": {"50%": 131, "90%": 447}, "percent_of_heat_by_the_lowest_three_branches_in_100_nm_grains": 48, "lattice_thermal_diffusivity_mm2_per_s": 0.9, "isochoric_heat_capacity_MJ_per_m3_K": 2.96, "heat_carriers": {"median_free_path_nm": 2.8, "median_speed_km_per_s": 2.9, "median_lifetime_ps": 0.9, "percent_of_heat_capacity_that_carries_half_the_heat": 3.3}, "heat_carriers_along_the_best_direction": {"median_speed_km_per_s": 3.0, "median_lifetime_ps": 0.82, "percent_of_heat_capacity_that_carries_half_the_heat": 2.3}, "heat_carriers_along_the_worst_direction": {"median_speed_km_per_s": 1.9, "median_lifetime_ps": 1.2, "percent_of_heat_capacity_that_carries_half_the_heat": 0.63}, "frequency_below_which_heat_is_carried_cm-1": {"50%": 117, "90%": 427}, "percent_of_heat_by_frequency_cm-1": {"0 to 100": 46, "100 to 200": 24, "200 to 300": 11, "300 to 400": 8, "400 to 500": 5, "500 to 600": 3, "over 600": 3}, "percent_of_heat_by_branch": {"1": 19, "2": 28, "3": 6, "4": 9, "5": 5, "6": 3, "7 to 30": 30}, "modes_that_carry_the_most_heat": [{"branch": 2, "at": "q = (0, 1/17, 0)", "equivalent_wavevectors": 2, "frequency_cm-1": 30, "speed_km_per_s": 4.7, "lifetime_ps": 38, "percent_of_heat": 5.4}, {"branch": 2, "at": "q = (0, 0, 1/9)", "equivalent_wavevectors": 2, "frequency_cm-1": 17, "speed_km_per_s": 2.6, "lifetime_ps": 63, "percent_of_heat": 2.9}, {"branch": 1, "at": "q = (0, 1/17, 1/9)", "equivalent_wavevectors": 4, "frequency_cm-1": 33, "speed_km_per_s": 4.1, "lifetime_ps": 11, "percent_of_heat": 2.3}, {"branch": 1, "at": "q = (1/3, 0, 0)", "equivalent_wavevectors": 2, "frequency_cm-1": 23, "speed_km_per_s": 2.7, "lifetime_ps": 26, "percent_of_heat": 1.7}, {"branch": 2, "at": "q = (1/3, 0, −1/9)", "equivalent_wavevectors": 2, "frequency_cm-1": 38, "speed_km_per_s": 4.3, "lifetime_ps": 7.4, "percent_of_heat": 1.2}, {"branch": 2, "at": "q = (0, 2/17, 1/9)", "equivalent_wavevectors": 4, "frequency_cm-1": 61, "speed_km_per_s": 4.5, "lifetime_ps": 5.6, "percent_of_heat": 1.2}, {"branch": 2, "at": "q = (0, 2/17, 0)", "equivalent_wavevectors": 2, "frequency_cm-1": 59, "speed_km_per_s": 4.7, "lifetime_ps": 9.6, "percent_of_heat": 1.1}, {"branch": 2, "at": "q = (0, 1/17, 1/9)", "equivalent_wavevectors": 4, "frequency_cm-1": 40, "speed_km_per_s": 5.2, "lifetime_ps": 3.2, "percent_of_heat": 1.0}], "heat_capacity_weighted_anharmonic_linewidth_percent_of_frequency": 7.2, "that_linewidth_without_four_phonon_scattering_percent": 4.2, "cubic_forces_at_classical_thermal_displacements_percent_of_harmonic": 16, "four_phonon_percent_of_heat_carrying_phonons_scattering": 23, "tunnelling_percent_of_conductivity": 24}, "ground_state": {"method": "r²SCAN", "program": "dft", "energy_above_hull_meV_per_atom": 93, "magnetic_order": "none"}, "notes_on_the_results": {"notes": ["The direction of the lowest principal value lies 19° from the normal to a and b.", "The conductivity would be 41% higher without four-phonon scattering, and 4% lower in the relaxation-time approximation.", "Our own correction for the longest sound waves, which phono3py's mesh samples poorly, gives 6% of the conductivity.", "The grains' walls are taken to scatter every phonon. The conductivity in grains includes 0.64 W/(m K) of tunnelling, which was calculated again with the walls' scattering added to the modes' widths. The values by axis within one grain include tunnelling.", "Tunnelling isn't calculated again for the mean values without four-phonon scattering and with one isotope of each element, but is held at 0.64 W/(m K).", "By the fitted force constants, the lowest optical mode at Γ is 56 cm⁻¹, moving the atoms mostly along b, with 91% of its kinetic energy on F (89% on F1); and the lowest mode of the waves that double the cell, at q = (0, 0, 1/2), is 35 cm⁻¹, moving the atoms mostly along b, with 55% of its kinetic energy on Mg (31% on Mg2 and 24% on Mg1) and 37% on F (20% on F2 and 16% on F3). Under 40 cm⁻¹ the fit can be off by tens of cm⁻¹, and can hide a weak instability. A mode can be low because its atoms are heavy, so these shares needn't show which atom is held most loosely.", "At 300 K its phonons are strongly damped. Heat then also shifts their frequencies, which is left out, and can change the value by a third or more.", "A separate calculation of its harmonic spectrum, by frozen waves, found no imaginary mode at its own wavevectors."]}, "run_times": {"this_property": ["Drawing of randomly displaced supercells: 1 s on 4 vCPUs (AMD EPYC).", "r²SCAN single point, 144 runs: from 7 s (30 atoms, 2×2×2 k-mesh) to 39 s (50 atoms, 2×2×2 k-mesh) on 4 vCPUs (Intel Xeon), summing to 39 min.", "r²SCAN single point, 2 runs (50 atoms, 12 k-points): 11 to 12 s each on 16 vCPUs (Intel Xeon).", "r²SCAN DFPT permittivity and Born charges with their ground state (10 atoms, 135 k-points, further k-points of its own for the field's response): 45 s on 16 vCPUs (Intel Xeon).", "phono3py and FourPhonon, phonon Boltzmann transport with three-phonon scattering and randomly sampled four-phonon processes, after a fit of force constants to given forces (10 atoms, 918 three-phonon q-points): 4.8 min on 16 vCPUs (AMD EPYC).", "Together these used 4.1 vCPU-hours."]}}